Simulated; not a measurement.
{"what": "The least recoil energy that knocks Cu off a surface, as in sputtering and in the ion step of plasma atomic layer etching", "surface": "bare Cu(100), then modified (added Cl: 16 in the cell, or 15.8 per nm²)", "kick": "It's given to the Cu atom, along the outward normal.", "series": "Other records change the material, its ending, the modifier, its coverage, the kicked atoms or the angle.", "method": "Born–Oppenheimer molecular dynamics in plane-wave PAW DFT, with r²SCAN in VASP, a cutoff of 400 eV and no dipole correction. It has a shifted 2×2 mesh, Gaussian smearing of 0.2 eV, whose free energy it follows, and the PAW files Cl and Cu.", "search": "The kicked atoms are given one common velocity, and the rest start still, at 0 K. Velocity Verlet moves them on VASP's forces, with no thermostat and a time step that keeps each move under about 0.1 Å. As bonds stretch, the electrons are solved again from spin-polarised starts, and a lower state is taken. A trial near the threshold then goes back to about where that state became the lower. The energy that it still gains is added to the outward motion of the kicked atoms and their ligands. A trial ends once the leading atom has turned back, or has come clear, with whatever it carries, by 2.5 Å more than the covalent radii's sum and at least 4 Å, or by 0.8 Å less once it's over the whole slab and pulled by under 0.2 eV/Å. One that does neither in 1.6 ps or 700 steps, or that nears the slab's next image, counts as not leaving. One that is clear counts as leaving if it has energy to spare. That is its kinetic energy along the normal, less the binding that remains and the numerical drift of the total energy, of which a hot molecule, or one with atoms that weren't kicked, is charged only its rise's share. The binding comes from the slab and the fragment calculated apart, each neutral and as it stands. Kicks are tried until one that takes it off and one that doesn't lie within 6%. That assumes that a stronger kick never does less, which can fail where the atom runs into others or can take them with it.", "limits": "This is one site and one direction, and counts only the first flight. What leaves is taken to be neutral, and the electrons stay in their lowest state that was found. Their total spin is free to change, which a real flight may be too quick for, and would then cost more. There are no vibrations, which would spread the threshold, and no spin–orbit coupling, which would lower it for a heavy open-shell atom. It isn't the ion energy at which sputtering begins, since an ion passes on only part of its energy, and that has to be turned outwards.", "check_against_measurements": "Three thresholds in r²SCAN were checked against electron-beam damage. A threshold's largest part is the energy to free an atom, which was checked by 24 elements' cohesive energies, without zero-point or spin–orbit terms. In r²SCAN those are a mean of 0.36 eV (6%) off, and the differences between elements 0.51 eV (25%), of which 94% have the right sign. The three thresholds meet the marks that were set beforehand, but those differences miss theirs, of 20%, so a comparison between elemental solids is rough. Cu's own cohesive energy is 3.86 eV, 10.7% over the measured one (Kittel, 2005). Its bonds to other elements weren't checked.", "slab": "Cu₈₀Cl₁₆, over 101 Å². The slab was cut from the bulk crystal, with 5 atomic layers. The lowest 2 are held at the bulk's places. The modified layer is the lowest, in r²SCAN+rVV10 in our DFT code, of those that learned potentials proposed after 31,317 trial structures. A plasma leaves a layer that is less ordered, and often thicker. Its lattice is r²SCAN+rVV10's, from our DFT code. Its free atoms were relaxed in r²SCAN in VASP, to a largest force of 0.04 eV/Å.", "threshold_in_r²SCAN": {"no_threshold": "The search was stopped unfinished, for want of computing time. A kick of 7.468 eV took the Cu off, as CuCl. The threshold may be much lower."}, "the_kicked_atoms": {"about": "In r²SCAN, before the kick. Bonds are judged by distance, up to 1.25 times the covalent radii's sum, but none is counted between a compound's cations, and only one for an H on a non-metal. Bader's charges scatter by about 0.1 e between like atoms.", "kicked_mass_Da": 63.5, "depth_of_the_Cu_under_the_highest_atom_Å": 1.47, "bonds_to_the_rest_Å": {"Cu–Cu": [2.62, 2.7], "Cu–Cl": [2.19, 2.26, 2.26]}, "in_the_way": "Going straight, a kicked Cu would pass 1.72 Å from Cl 83. They're 2.26 Å apart at rest, and their covalent radii sum to 2.34. That atom is carried off too.", "Bader_charges_e": {"the_kicked_Cu": 0.67, "mean_of_the_atoms_that_hold_it": {"Cl": -0.54, "Cu": 0.66}}}, "frozen_removal_energy": {"about": "The energy to take the kicked atoms far away with every atom frozen, theirs and the slab's, as single points on the r²SCAN structure. The slab and the free atoms are each neutral, and each the lowest that a few starting spins led to. The other methods start from r²SCAN's electronic states, and only rVV10 has long-range dispersion. Nothing relaxes, so it's more than a desorption energy.", "eV": {"r²SCAN": 5.12, "r²SCAN+rVV10": 5.33, "PBEsol": 5.24, "RPBE": 3.9}, "the_methods": "agree that it costs energy", "spread_eV": 1.43, "spread_%_of_r²SCAN's": 27.9, "moments_in_r²SCAN_μB": {"free Cu": 1, "the slab that is left": 0.45}}, "trials_in_r²SCAN": [{"kick_eV": 7.468, "outcome": "CuCl leaves", "after_fs": 574, "steps_calculated": 169, "highest_rise_Å": 8.52, "kinetic_energy_along_the_normal_eV": 0.96, "binding_that_remains_eV": 0.45, "spare_eV": 0.58, "gained_by_changes_of_spin_state_eV": 0.04, "drift_of_the_total_energy_%_of_the_kick": -1.7}], "the_slowest_flight_that_left": {"about": "In r²SCAN, after the kick of 7.468 eV. The rise, the kinetic energy and the pull are along the normal, for the centre of mass of the kicked atoms with any ligands that hung on them, less any that have broken away. Their moment is that within the PAW spheres, which hold only part of it.", "columns": ["fs", "rise_Å", "kinetic_energy_eV", "the_cell's_potential_energy_eV", "pull_back_eV_per_Å", "moment_μB"], "rows": [[10.63, 0.5, 6.97, 0.48, 2.25, 0.0], [22.83, 1.03, 5.57, 1.3, 2.51, 0.0], [36.12, 1.55, 4.53, 1.8, 1.72, 0.0], [50.64, 2.06, 3.66, 2.68, 1.63, 0.0], [67.0, 2.57, 2.84, 3.46, 1.56, 0.0], [82.65, 3.01, 2.19, 4.09, 1.48, 0.0], [105.12, 3.53, 1.41, 4.58, 1.53, 0.0], [133.3, 4.02, 0.65, 4.12, 1.46, 0.0], [169.27, 4.57, 1.19, 4.21, 0.77, 0.0], [198.24, 5.01, 0.37, 4.91, 2.25, 0.0], [369.8, 5.5, 1.16, 3.52, -1.74, 0.2], [396.97, 6.03, 0.45, 4.4, 8.83, 0.23], [451.76, 6.54, 1.02, 4.07, -1.73, 0.13], [476.76, 7.06, 1.91, 3.59, -1.34, 0.1], [499.26, 7.57, 0.68, 4.37, 7.5, 0.0], [547.31, 8.02, 0.71, 4.59, -1.94, 0.0], [573.82, 8.52, 1.62, 3.74, -1.3, 0.0]], "as_CuCl_comes_clear": {"angle_from_the_normal_deg": 16, "kinetic_energy_of_its_sideways_motion_eV": 0.08, "kinetic_energy_of_its_rotation_and_vibration_eV": 0.7, "kinetic_energy_of_the_slab_eV": 1.87, "largest_move_of_an_atom_of_the_slab_Å": 6.91}}, "tests_of_the_method": {"The frozen removal energy in r²SCAN on a Γ-centred 3×3 mesh": {"eV": 5.19, "difference_eV": 0.07, "difference_%": 1.4}}, "structure": {"about": "In Å, with atoms counted from 0.", "cell": [[10.07, 0.0, 0.0], [0.0, 10.07, 0.0], [0.0, 0.0, 26.7]], "symbols": ["Cu", "Cu", "Cu", "Cu", "Cu", "Cu", "Cu", "Cu", "Cu", "Cu", "Cu", "Cu", "Cu", "Cu", "Cu", "Cu", "Cu", "Cu", "Cu", "Cu", "Cu", "Cu", "Cu", "Cu", "Cu", "Cu", "Cu", "Cu", "Cu", "Cu", "Cu", "Cu", "Cu", "Cu", "Cu", "Cu", "Cu", "Cu", "Cu", "Cu", "Cu", "Cu", "Cu", "Cu", "Cu", "Cu", "Cu", "Cu", "Cu", "Cu", "Cu", "Cu", "Cu", "Cu", "Cu", "Cu", "Cu", "Cu", "Cu", "Cu", "Cu", "Cu", "Cu", "Cu", "Cu", "Cu", "Cu", "Cu", "Cu", "Cu", "Cu", "Cu", "Cu", "Cu", "Cu", "Cu", "Cu", "Cu", "Cu", "Cu", "Cl", "Cl", "Cl", "Cl", "Cl", "Cl", "Cl", "Cl", "Cl", "Cl", "Cl", "Cl", "Cl", "Cl", "Cl", "Cl"], "positions": [[1.259, 1.259, 2.0], [1.259, 3.776, 2.0], [1.259, 6.294, 2.0], [1.259, 8.811, 2.0], [3.776, 1.259, 2.0], [3.776, 3.776, 2.0], [3.776, 6.294, 2.0], [3.776, 8.811, 2.0], [6.294, 1.259, 2.0], [6.294, 3.776, 2.0], [6.294, 6.294, 2.0], [6.294, 8.811, 2.0], [8.811, 1.259, 2.0], [8.811, 3.776, 2.0], [8.811, 6.294, 2.0], [8.811, 8.811, 2.0], [2.518, 2.518, 3.78], [2.518, 5.035, 3.78], [2.518, 7.552, 3.78], [2.518, 0.0, 3.78], [5.035, 2.518, 3.78], [5.035, 5.035, 3.78], [5.035, 7.552, 3.78], [5.035, 0.0, 3.78], [7.552, 2.518, 3.78], [7.552, 5.035, 3.78], [7.552, 7.552, 3.78], [7.552, 0.0, 3.78], [0.0, 2.518, 3.78], [0.0, 5.035, 3.78], [0.0, 7.552, 3.78], [0.0, 0.0, 3.78], [3.795, 3.777, 5.603], [3.783, 6.276, 5.543], [3.757, 8.84, 5.585], [3.762, 1.273, 5.607], [6.31, 3.762, 5.621], [6.309, 6.288, 5.597], [6.283, 8.825, 5.584], [6.3, 1.258, 5.626], [8.813, 3.768, 5.621], [8.802, 6.287, 5.58], [8.798, 8.836, 5.583], [8.796, 1.271, 5.625], [1.252, 3.789, 5.589], [1.276, 6.291, 5.558], [1.255, 8.832, 5.576], [1.259, 1.277, 5.599], [5.086, 5.032, 7.412], [5.026, 7.524, 7.326], [4.993, -0.035, 7.345], [5.042, 2.519, 7.427], [7.583, 5.061, 7.447], [7.564, 7.546, 7.37], [7.518, 0.017, 7.428], [7.57, 2.539, 7.478], [-0.004, 5.068, 7.407], [0.018, 7.538, 7.293], [-0.059, -0.023, 7.341], [0.027, 2.566, 7.428], [2.535, 5.064, 7.386], [2.551, 7.57, 7.332], [2.487, -0.02, 7.432], [2.524, 2.575, 7.373], [6.246, 6.432, 9.201], [2.456, 6.94, 11.377], [3.825, 4.322, 13.969], [6.244, 3.886, 9.307], [8.917, 6.432, 9.215], [4.732, 12.098, 12.738], [6.359, 3.562, 14.042], [8.945, 3.874, 9.313], [1.324, 6.438, 9.105], [3.824, 8.726, 9.181], [0.709, 4.024, 13.4], [1.35, 3.915, 9.152], [3.764, 6.287, 9.141], [1.406, 11.483, 13.312], [-1.112, 2.079, 13.608], [3.771, 3.799, 9.149], [7.557, 5.457, 10.865], [1.047, 10.696, 9.171], [7.615, 2.062, 9.828], [2.368, 12.905, 14.781], [10.591, 3.497, 11.151], [3.248, 10.453, 12.498], [7.554, 8.758, 9.38], [-0.363, 10.323, 12.762], [4.598, 7.443, 11.04], [0.359, 7.48, 10.831], [5.609, 5.559, 14.261], [-1.256, 4.041, 14.55], [2.103, 5.907, 13.396], [4.596, 10.861, 9.437], [4.506, 13.803, 11.254], [-3.478, 1.415, 13.859]], "held_atoms": [0, 1, 2, 3, 4, 5, 6, 7, 8, 9, 10, 11, 12, 13, 14, 15, 16, 17, 18, 19, 20, 21, 22, 23, 24, 25, 26, 27, 28, 29, 30, 31], "kicked_atoms": [77], "direction_of_the_kick": [0, 0, 1], "moves_of_over_0.2_Å_by_the_end_of_the_trial_at_7.468_eV": {"Cu 65": [-0.08, -0.8, -0.04], "Cu 66": [0.53, -0.26, -0.1], "Cu 69": [0.55, -0.4, 0.72], "Cu 70": [0.89, -0.62, 0.2], "Cu 74": [0.88, -0.7, 0.6], "Cu 75": [-0.06, -0.2, 0.11], "Cu 77": [-1.11, 1.53, 8.52], "Cu 78": [-0.31, 0.86, 3.31], "Cl 80": [-0.07, -0.19, -0.09], "Cl 81": [0.04, -0.44, 0.12], "Cl 82": [0.12, -0.15, -0.15], "Cl 83": [-1.29, -0.49, 9.03], "Cl 84": [0.1, 0.06, 0.2], "Cl 85": [0.12, 1.52, 2.07], "Cl 87": [-2.02, 2.68, 6.03], "Cl 88": [-0.25, -0.08, -0.04], "Cl 89": [0.02, -0.31, 0.1], "Cl 90": [0.7, -0.65, 0.32], "Cl 91": [0.69, -0.68, 0.45], "Cl 92": [0.55, -0.49, 0.16], "Cl 94": [0.08, -0.21, 0.02], "Cl 95": [0.56, -0.61, -0.68]}}, "run_times": ["r²SCAN relaxation in VASP, 2 runs (96 atoms): 2,615 to 3,952 s each on 32 vCPUs (AMD EPYC, Intel Xeon).", "single point in VASP (r²SCAN), 5 runs (94 to 96 atoms): 504 to 3,270 s each on 32 vCPUs (AMD EPYC).", "single points of a free atom or molecule in VASP, in several spin states (r²SCAN), 2 runs (1 to 2 atoms): 79 to 92 s each on 16 vCPUs (AMD EPYC).", "a leg of a r²SCAN trajectory in VASP, 15 runs (96 atoms): 4,613 to 13,942 s each on 32 vCPUs (AMD EPYC, Intel Xeon).", "single points in VASP (r²SCAN, r²SCAN+rVV10, PBEsol, RPBE), 2 runs (95 to 96 atoms): 1,478 to 2,113 s each on 32 vCPUs (AMD EPYC).", "single points of a free atom or molecule in VASP, in several spin states (r²SCAN, r²SCAN+rVV10, PBEsol, RPBE) (1 atoms): 105 s on 16 vCPUs (AMD EPYC).", "r²SCAN single point in VASP, with Bader's charges by critic2 (96 atoms): 770 s on 32 vCPUs (AMD EPYC)."]}